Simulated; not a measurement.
{"formula": "AuSbTe", "space_group": "C2/c", "property": "surface energy and band edges", "of": {"face": "(0 0 1)", "termination": "Sb, with Au at 0.38 Å beneath it as cut"}, "method": {"name": "r²SCAN+rVV10 on a slab, with HSE06 for the band edges that are marked so", "program": "dft", "known_error": "In our tests on ten faces, ionisation energies were on average 0.4 eV off in HSE06 and 0.8 in r²SCAN, and up to 1.1 and 1.7 too low (MgO), and seven faces' affinities 0.3 and 0.4 eV off on average, and up to 0.9 and 1.2; the surface energy is untested."}, "notes": ["The band edges given are the crystal's own.", "The surface stress is rough: in our test on one face of a metal, it went from 0.8 to 1.9 N/m with the mesh and the thickness.", "The cut breaks 7.3 Au–Sb (2.70 Å) bonds per nm², for the two new faces together.", "The slab is bare and stoichiometric. A learned potential (PET-OMat) chose its cut and starting positions, from which r²SCAN+rVV10 relaxed it, with its middle held. A reconstruction may have been missed.", "The values leave out spin–orbit coupling.", "The remaining notes are on the crystal's structure and ground state.", "Without spin–orbit coupling, a narrow gap in r²SCAN+rVV10 of a compound of Sb, Te, Hg or Tl can be too wide as well as too narrow."], "caution": "Some of these results are doubtful; see the notes after them.", "values": {"surface_energy_J_per_m2": 0.71, "ionisation_energy_eV": 4.97, "electron_affinity_eV": 4.74, "ionisation_energy_hse06_eV": 5.06, "electron_affinity_hse06_eV": 4.63, "work_function_eV": 4.56, "gap_at_face_eV": 0.0, "tensile_surface_stress_averaged_over_directions_N_per_m": -0.5, "outer_atoms_move_out_from_slab_middle_A": {"Sb": -0.29}}, "structure": {"cell": {"a": 12.053, "b": 4.527, "c": 12.442, "beta": 106}, "sites": [["Au", "8f", 0.1282, 0.2249, 0.1273], ["Sb", "8f", 0.0296, 0.2185, 0.9045], ["Te", "8f", 0.1995, 0.1507, 0.3544]], "relaxed_in": "r²SCAN+rVV10", "starting_structure": "a calculated one from the Open Quantum Materials Database", "slab": {"atoms": 24, "thickness_A": 23.9, "surface_cell": {"a": 4.53, "b": 6.44, "gamma": 110.6}}}, "ground_state": {"method": "r²SCAN+rVV10", "program": "dft", "energy_above_hull_meV_per_atom": 0, "magnetic_order": "none"}, "notes_on_the_results": {"notes": ["Relaxing forms new Sb–Te bonds of 2.86 Å.", "It moves Sb atoms by up to 1.6 Å, so the values are of a face that has rearranged, and may no longer end as it was cut.", "The face has states of its own at the Fermi level. Moments or a larger reconstruction could open a gap and lower the energy.", "In the slab's middle the Fermi level lies 0.2 eV above the crystal's gap. In a thick crystal, charge would pass between the face and the inside and bend the bands, so the ionisation energy and the affinity may be too high by about as much.", "HSE06 was run on a mesh that is coarse for a slab with no gap, so its band edges are less sure.", "The surface stress isn't converged with thickness: a thinner slab gives 0.8 N/m.", "Another cut of this face gives 0.6 J/m²."]}, "run_times": {"this_property": ["The learned potential PET-OMat, first guess at the structure, which DFT may not use (12 atoms): 8 s on 4 vCPUs (AMD EPYC).", "The learned potential PET-OMat, screening and relaxations of candidate slabs, 3 runs (at most 128 atoms): from 27 s (1 face) to 4.0 min (16 faces) on 16 vCPUs (AMD EPYC), summing to 5.6 min.", "r²SCAN+rVV10 relaxation in a fixed cell (36 atoms, 8 k-points, cell with vacuum, 7 steps): 5 s on one H100 GPU.", "r²SCAN+rVV10 relaxation in a fixed cell, 2 runs (cell with vacuum, 7 steps): 18 s (12 atoms, 25 k-points) and 3.6 min (60 atoms, 4 k-points) on 16 vCPUs.", "r²SCAN+rVV10 single point, 2 runs (cell with vacuum): 4 s (36 atoms, 15 k-points) and 5 s (60 atoms, 9 k-points) on one H100 GPU.", "r²SCAN+rVV10 single point, 2 runs (12 atoms): 9 s (120 k-points) and 13 s (135 k-points) on 16 vCPUs (AMD EPYC).", "r²SCAN+rVV10 single point, 2 runs (12 atoms): 25 s (147 k-points) and 50 s (49 k-points, cell with vacuum) on 4 vCPUs.", "r²SCAN+rVV10 relaxation in a fixed cell, 6 runs (cell with vacuum): from 19 s (12 atoms, 20 k-points, 7 steps) to 2.4 min (24 atoms, 48 k-points, 11 steps) on 16 vCPUs (AMD EPYC), summing to 7.5 min.", "r²SCAN+rVV10 single point, 8 runs: from 20 s (12 atoms, 108 k-points, cell with vacuum) to 1.8 min (96 atoms, 9 k-points, cell with vacuum) on 16 vCPUs (AMD EPYC), summing to 6.5 min.", "r²SCAN+rVV10 single point, 2 runs (12 atoms, cell with vacuum): 14 s (16 k-points) and 16 s (20 k-points) on 4 vCPUs (AMD EPYC).", "r²SCAN+rVV10 single point with band energies, 3 runs (cell with vacuum): from 55 s (24 atoms, 49 k-points, bands at 26 k-points) to 4.5 min (96 atoms, 9 k-points, bands at 14 k-points) on 16 vCPUs (AMD EPYC), summing to 7.6 min.", "r²SCAN+rVV10 single point with band energies, 2 runs (12 atoms, bands at 1 k-point): 15 s (60 k-points) and 25 s (80 k-points) on 4 vCPUs (AMD EPYC).", "HSE06 single point with band energies, 3 runs (12 atoms, 60 k-points): from 58 s (bands at 17 k-points) to 63 s (bands at 16 k-points) on 16 vCPUs (AMD EPYC), summing to 3.0 min.", "HSE06 single point, 4 runs (cell with vacuum): from 34 s (12 atoms, 16 k-points) to 6.4 min (60 atoms, 4 k-points) on 16 vCPUs (AMD EPYC), summing to 11 min.", "Together these used 12 vCPU-hours and 13 s of an H100.", "These runs were for 4 cuts of its faces together."]}}